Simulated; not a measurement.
{"formula": "LuFeH5", "space_group": "Cmcm", "property": "Mössbauer parameters", "of": {"nucleus": "57Fe"}, "method": {"name": "r²SCAN", "program": "dft", "known_error": "In our tests its isomer shifts missed 37 measured ones by 0.07 mm/s on average, and its splittings were typically a quarter off, but far more in FeSi, FeP and FeSe and where d orbitals are nearly degenerate."}, "notes": ["The parameters are for atoms at rest. Velocities are for the γ ray of 14.41 keV. The splitting has the sign of eQVzz, for the excited level's tabulated quadrupole moment Q of +160 mb (Stone, IAEA, INDC(NDS)-0833, 2021).", "The isomer shift is against α-iron, at room temperature, from the density at the nucleus by a straight line that is fitted to the measured shifts of 37 sites.", "Spin–orbit coupling is left out, which can move the gradients at and beside Lu. In our tests it moved some heavy elements' by next to nothing, and Bi's in Bi₂Se₃ by over half.", "The remaining notes are on the crystal's structure and ground state.", "The gap in r²SCAN is typically 20 to 30% too narrow, by our tests."], "values": {"sites": {"Fe": {"isomer_shift_mm_per_s": 0.07, "quadrupole_splitting_mm_per_s": 1.51, "Vzz_1e21_V_per_m2": 8.89, "asymmetry": 0.34, "Vzz_axis": "at 82° to its shortest bond (to H)"}}}, "structure": {"cell": {"a": 4.489, "b": 7.885, "c": 5.792}, "sites": [["Lu", "4c", 0, 0.3318, 0.25], ["Fe", "4a", 0, 0, 0], ["H", "4c", 0, 0.8986, 0.25], ["H", "16h", 0.2471, 0.3755, 0.5659]], "relaxed_in": "r²SCAN", "starting_structure": "a guess, made by putting other elements into another crystal's structure, and relaxing or resizing it with learned potentials"}, "ground_state": {"method": "r²SCAN", "program": "dft", "energy_above_hull_meV_per_atom": 0, "magnetic_order": "none"}, "notes_on_the_results": {"notes": ["By Löwdin's projections, Fe's d orbitals hold 7.07 electrons, and dxy + dx²−y² − (dxz + dyz)/2 − dz² is +0.12, with z along the axis of Vzz. These counts move charge from anions to cations, so they compare only between sites with like neighbours, and to about 0.03 electron. A positive imbalance makes Vzz more positive, but uneven p orbitals, which aren't counted, often outweigh it."]}, "run_times": {"this_property": ["r²SCAN single point with electric field gradients (14 atoms, 400 k-points): 23 s on 4 vCPUs (Intel Xeon).", "r²SCAN single point (14 atoms, 400 k-points): 29 s on 4 vCPUs (Intel Xeon).", "Together these used 3.5 vCPU-minutes."]}}